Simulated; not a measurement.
{"formula": "Sr2Ir3AuGe4", "space_group": "P-4m2", "property": "plasma frequency and Fermi velocity", "method": {"name": "r²SCAN", "program": "The DFT code and BoltzTraP2 26.3.1", "known_error": "In our tests on 28 metals, its plasma frequencies missed the measured ones by 13% in the median and were mostly too high, most of all in the magnets Fe and FeSn, at 1.7 and 2.6 times the measured."}, "notes": ["BoltzTraP2 interpolated the bands from 660 irreducible k-points. The sums over the Fermi surface are at 300 K, without spin–orbit coupling. The plasma frequency is Drude's, unscreened. All electrons are taken to have one mean free path λ, which isn't calculated. Correlations that make electrons heavier are left out."], "values": {"plasma_frequency_eV": 3.86, "rms_fermi_velocity_1e5_m_per_s": 4.37, "resistivity_times_mean_free_path_1e-16_ohm_m2": 15.5, "lowest_plasma_frequency_eV": 2.44, "highest_plasma_frequency_eV": 4.4, "resistivity_times_mean_free_path_along_best_axis_1e-16_ohm_m2": 12.3, "resistivity_times_mean_free_path_along_worst_axis_1e-16_ohm_m2": 33.0}, "structure": {"cell": {"a": 4.37, "c": 10.166}, "sites": [["Sr", "2g", 0, 0.5, 0.2553], ["Ir", "1a", 0, 0, 0], ["Ir", "2g", 0, 0.5, 0.6214], ["Au", "1b", 0.5, 0.5, 0], ["Ge", "1c", 0.5, 0.5, 0.5], ["Ge", "1d", 0, 0, 0.5], ["Ge", "2g", 0, 0.5, 0.8647]], "relaxed_in": "r²SCAN", "starting_structure": "a calculated one from the Alexandria database"}, "ground_state": {"method": "r²SCAN", "program": "dft", "energy_above_hull_meV_per_atom": 110, "magnetic_order": "none"}, "notes_on_the_results": {"notes": ["The plasma frequency is 4.40 eV in the ab plane and 2.44 along c, with a root mean square of 3.86. On their own k-mesh, these sums have 0.58 states per eV and atom at the Fermi level.", "The resistivity times λ is 12.3 × 10⁻¹⁶ Ω m² in the ab plane and 33.0 along c, with a harmonic mean of 15.5."]}, "run_times": {"this_property": ["r²SCAN single point with band energies (10 atoms, 256 k-points, bands at 50 k-points): 45 s on 4 vCPUs (Intel Xeon).", "r²SCAN single point with band energies, 6 runs (10 atoms, 256 k-points): from 12 s (bands at 270 k-points) to 72 s (bands at 320 k-points) on 16 vCPUs, summing to 3.6 min.", "BoltzTraP2, band interpolation and Boltzmann transport, 4 runs (10 atoms): from 5 s (8 bands, 50 irreducible k-points) to 7 s (9 bands, 270 irreducible k-points) on 4 vCPUs (AMD EPYC), summing to 24 s.", "Together these used 63 vCPU-minutes."]}}